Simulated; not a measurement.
{"formula": "C12H10AgN3O5", "space_group": "C2", "property": "band gap", "method": {"name": "HSE06, without phonons or spin–orbit coupling, but for the values that name the coupling", "program": "dft", "known_error": ""}, "notes": ["Coordinates of k are in the reciprocal axes of the conventional cell."], "values": {"band_gap_eV": 3.27, "gap_type": "direct", "valence_top_at": "zone-boundary point k = (0, 0, 0.5)", "conduction_bottom_at": "zone-boundary point k = (0, 0, 0.5)", "least_direct_gap_eV": 3.27, "band_gap_with_spin_orbit_eV": 3.24}, "structure": {"cell": {"a": 22.259, "b": 7.771, "c": 3.545, "beta": 90.96}, "sites": [["Ag", "2a", 0, -0.003, 0], ["C", "4c", 0.0945, 0.2225, 0.4112], ["C", "4c", 0.1248, 0.9396, 0.4023], ["C", "4c", 0.148, 0.2733, 0.5865], ["C", "4c", 0.1552, 0.4568, 0.6763], ["C", "4c", 0.1791, 0.9796, 0.5807], ["C", "4c", 0.1912, 0.1491, 0.6742], ["O", "2a", 0, 0.4556, 0], ["O", "4c", 0.044, 0.6978, 0.8727], ["O", "4c", 0.1963, 0.5147, 0.8687], ["N", "2a", 0, 0.616, 0], ["N", "4c", 0.0828, 0.0586, 0.3191], ["H", "4c", 0.06, 0.3167, 0.3412], ["H", "4c", 0.1137, 0.8092, 0.3187], ["H", "4c", 0.1192, 0.5407, 0.5638], ["H", "4c", 0.211, 0.8783, 0.6451], ["H", "4c", 0.2331, 0.1845, 0.8143]], "relaxed_in": "r²SCAN+rVV10", "starting_structure": "a measured one from the Crystallography Open Database"}, "ground_state": {"method": "r²SCAN+rVV10", "program": "dft", "energy_above_hull_meV_per_atom": 408, "band_gap_eV": 2.07, "magnetic_order": "none"}, "notes_on_the_results": {"notes": ["The gap with spin–orbit coupling is HSE06's, less the 0.03 eV that the coupling takes from the gap in r²SCAN on this structure.", "The remaining notes are on the crystal's structure and ground state.", "Its volume ends 5% smaller than in the measured structure from which it began. The calculation leaves out thermal and zero-point expansion."]}, "run_times": {"this_property": ["HSE06 single point with band energies (31 atoms, 35 k-points, bands at 5 k-points): 33 s on 16 vCPUs (AMD EPYC).", "r²SCAN single point (31 atoms, 35 k-points): 15 s on 4 vCPUs (AMD EPYC).", "r²SCAN single point (31 atoms, 144 k-points): 12 s on 16 vCPUs (AMD EPYC).", "r²SCAN single point with band energies, 2 runs (31 atoms, 35 k-points): 11 s (bands at 36 k-points) and 13 s (bands at 70 k-points) on 16 vCPUs (AMD EPYC).", "r²SCAN+SOC single point with band energies (31 atoms, 35 k-points, with a search for the band edges over many further k-points): 46 s on 16 vCPUs (AMD EPYC).", "Together these used 32 vCPU-minutes.", "Of these, the runs added for a study of the band edges with spin–orbit coupling (methods run: r²SCAN, r²SCAN+SOC) used 23 vCPU-minutes.", "A calculation may also rest on runs that weren't added for it."]}}